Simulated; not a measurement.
{"formula": "LaAg2In3", "space_group": "Immm", "property": "optical response and colour of a metal", "method": {"name": "r²SCAN", "program": "dft", "known_error": "In our tests on 21 metals, its reflectance near 633 nm missed the measured one by 4 percentage points in the median, but by 19 to 28 in copper, TiN and AuAl₂, and in an earlier test by 38 in VN."}, "notes": ["The spectrum is that of independent particles, without local fields or spin–orbit coupling. The free electrons' damping isn't calculated, but taken as 0.1 eV. The transitions between bands are smeared by 0.1 eV, and their lifetimes, which would smooth peaks and dips, are left out.", "A reflectance is a flat surface's at normal incidence, and the colour is that of its mirror reflection in daylight. They and ε are means over polarisations. The film is free-standing and has that mean ε, and the sunlight is AM1.5G. The sphere is far smaller than the wavelength, and a value for a range is a mean over photon energy.", "r²SCAN puts the filled d bands of Ag too high, so any transitions from them begin too low, in a true metal by some tenths of an eV. r²SCAN misplaces the f levels of La, so the transitions from or to them are unreliable.", "The lowest plasmon is taken as the first energy at which ε₁ rises through zero with an ε₂ under 2, or under 5 if that zero is sharp. The strongest peak of energy loss can lie far higher. Over 8 eV ε₁ often grazes zero, so the plasmon can be many eV wide, and another zero could have counted. Its energy hasn't been tested against measurement."], "structure": {"cell": {"a": 4.723, "b": 8.355, "c": 14.851}, "sites": [["La", "4i", 0, 0, 0.3685], ["Ag", "4g", 0, 0.3374, 0], ["Ag", "4j", 0.5, 0, 0.1933], ["In", "4h", 0, 0.3361, 0.5], ["In", "8l", 0, 0.2001, 0.171]], "relaxed_in": "r²SCAN", "starting_structure": "a calculated one from the Alexandria database"}, "values": {"unscreened_plasma_energy_of_free_electrons_eV": 3.29, "least_unscreened_plasma_energy_over_polarisations_eV": 2.83, "polarisation_of_plasmon_and_onset": "along a", "lowest_plasmon_eV": 11.28, "interband_onset_eV": null, "reflectance_percent": {"450 nm": 59, "550 nm": 64, "633 nm": 69, "650 nm": 69}, "permittivity_at_633_nm": {"ε1": -13, "ε2": 21}, "interband_ε2": {"0.5 eV": 83, "0.75 eV": 59, "1 eV": 49, "1.25 eV": 46, "1.5 eV": 37, "2 eV": 20, "3 eV": 11, "5 eV": 5.2}, "plasmonic_quality_−ε1/ε2_at_633_nm": 0.62, "colour_CIELAB": {"L*": 84, "a*": 1, "b*": 5, "C*": 5}, "sunlight_absorbed_by_an_opaque_piece_percent": 33, "daylight_through_a_10_nm_film_percent": 23, "width_of_hyperbolic_range_eV": 0.0, "absorption_of_a_small_sphere_in_water_um2_per_um3": {"400 to 700 nm": 17, "700 to 1350 nm": 3.5}, "mean_interband_ε2_from_800_to_2500_nm": 53}, "ground_state": {"method": "r²SCAN", "program": "dft", "energy_above_hull_meV_per_atom": 55, "magnetic_order": "none"}, "notes_on_the_results": {"notes": ["The free electrons' plasma energy is 3.29 eV (4.0 along a, 2.8 along b and 3.0 along c). The plasmon is given for light polarised along a, where the crystal conducts best. With the transitions between bands, the lowest plasmon lies at 11.28 eV, where that polarisation's ε₁ rises through zero and ε₂, with the free electrons' part, is 0.67.", "For light polarised along a, the ε₂ of the transitions between bands is already over 1 at 0.3 eV, the lowest energy that is looked at, so no onset is given. A clear window, in which it stays under 1 just above the plasmon, is looked for only where the plasmon lies under 5 eV.", "At 633 nm, by axis, ε is −15 + 20i along a, −6.2 + 24i along b and −17 + 19i along c. Depending on the polarisation, it reflects 70% along a, 62% along b and 74% along c, a contrast of 12 points.", "The absorption of a small sphere of it in water has no strong, clear peak between 0.5 and 5 eV, but rises to 103 μm² per μm³ by 5 eV. The sphere's plasmon needs ε₁ near −3.5 and a small ε₂.", "From 0.43 eV to 1.29 eV, ε₁ is negative for one polarisation and positive for another. But to count as hyperbolic it has to be larger in size than ε₂ in both, and no such range is 0.05 eV wide. Within that stretch it comes nearest at 0.96 eV, where ε is −17 + 45i along a, 9.4 + 44i along b and −13 + 68i along c."]}, "run_times": {"this_property": ["r²SCAN single point with independent-particle optics (12 atoms, 243 k-points, 195 bands, k·p interpolation between the k-points): 3.9 min on 4 vCPUs (Intel Xeon)."]}}